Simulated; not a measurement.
{"formula": "SrBr2·6H2O", "space_group": "P321", "property": "spin–orbit splittings at the band edges", "method": {"name": "r²SCAN with spin–orbit coupling", "program": "dft", "known_error": "In our tests on 11 semiconductors with no atom heavier than tellurium, r²SCAN's split-off energies were typically 5% under the measured ones (in Carrier and Wei, arXiv:cond-mat/0403409), while its gaps are usually too narrow, and its spin splittings have had only one test against measurement (Sakano et al., arXiv:1205.3005)."}, "notes": ["The bands, and so the gap, were made self-consistent with spin–orbit coupling, with no atom moved.", "The remaining notes are on the crystal's structure and ground state.", "The gap in r²SCAN+rVV10 is typically 20 to 30% too narrow, by our tests."], "values": {"r²SCAN_gap_without_the_coupling_eV": 4.74, "r²SCAN_gap_with_the_coupling_eV": 4.69, "valence_top_at": "Γ", "conduction_bottom_at": "Γ", "valence_spin_splitting_meV": 2, "valence_spin_splitting_coefficient_α_eV_Å": "under 0.05", "conduction_spin_splitting_meV": 0, "conduction_spin_splitting_coefficient_α_eV_Å": "under 0.05"}, "structure": {"cell": {"a": 8.149, "c": 4.067}, "sites": [["Sr", "1a", 0, 0, 0], ["O", "3e", 0.3135, 0, 0], ["O", "3f", 0.786, 0, 0.5], ["H", "6g", 0.0954, 0.4331, 0.9044], ["H", "6g", 0.1088, 0.767, 0.4789], ["Br", "2d", "1/3", "2/3", 0.5593]], "relaxed_in": "r²SCAN+rVV10", "starting_structure": "a measured one from the Crystallography Open Database"}, "ground_state": {"method": "r²SCAN+rVV10", "program": "dft", "energy_above_hull_meV_per_atom": 0, "magnetic_order": "none"}, "notes_on_the_results": {"notes": ["Without the coupling, neither edge is a threefold level that lies clear of the other bands, so no split-off energy is given.", "Spins at the valence edge: the band's two branches lie 2.1 meV apart. The edge lies 0.037 Å⁻¹ from Γ, where time reversal makes them meet, and under 1 meV higher than the band there. Near Γ they have no splitting that is linear in k, or one with a coefficient under 0.05 eV Å. The fit gives about 0.027, which is too small to be resolved here.", "Spins at the conduction edge: the band's two branches lie within 1 meV of each other. Near Γ they have no splitting that is linear in k, or one with a coefficient under 0.05 eV Å."]}, "run_times": {"this_property": ["r²SCAN single point, 2 runs (21 atoms): 8 s (45 k-points) and 16 s (243 k-points) on 4 vCPUs (AMD EPYC).", "r²SCAN single point with band energies (21 atoms, 45 k-points, bands at 64 k-points): 9 s on 16 vCPUs (AMD EPYC).", "r²SCAN single point with band energies (21 atoms, 45 k-points, bands at 4 k-points): 10 s on 4 vCPUs (AMD EPYC).", "r²SCAN+SOC single point with band energies (21 atoms, 45 k-points, with a search for the band edges over many further k-points): 23 s on 16 vCPUs (AMD EPYC).", "Together these used 11 vCPU-minutes."]}}